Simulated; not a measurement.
{"formula": "WP5O15", "space_group": "P2_1/m", "property": "Bader charges", "method": {"name": "r²SCAN+U+rVV10 (U = 3 eV on W), with Bader's analysis of the density", "program": "our DFT code", "known_error": "In our tests on over 100 crystals, our DFT code's and VASP's mean charges of an element differed by 0.01 e in the median, and by about 0.3 e at most, in perchlorates, where our DFT code's match a calculation with all the electrons."}, "notes": ["Sites are numbered by element in the order of the structure's list, and are given only where an element's atoms differ by 0.05 e or more.", "A Bader charge is not an oxidation state: in a salt it's usually smaller, and in an alloy it also counts how the atoms share the space.", "Our own script averages the atoms' charges, and gives any maximum of the density on a bond between two like atoms of a non-metal or metalloid to those atoms.", "The values leave out spin–orbit coupling.", "The remaining notes are on the crystal's structure and ground state.", "The magnetic orders were compared without spin–orbit coupling, which is strong on W, and can change which is lowest.", "r²SCAN+U+rVV10 can choose the wrong magnetic order, or give one to a crystal that really has none.", "A U can give moments to a compound with one d electron that really has none, as it does the metal SrVO₃, and VO₂, whose ions really pair."], "caution": "The crystal's structure or ground state is in some doubt; see the notes after the results.", "values": {"mean_charges_e": {"W": 3.01, "P": 3.86, "O": -1.49}, "charges_of_unlike_sites_e": {"P1": 3.78, "P2": 3.84, "P3": 3.92, "O1": -1.51, "O2": -1.58, "O3": -1.51, "O4": -1.34, "O5": -1.57, "O6": -1.45, "O7": -1.46, "O8": -1.45, "O9": -1.59}, "mean_basin_volumes_Å3": {"W": 9.8, "P": 3.0, "O": 16.6}}, "structure": {"cell": {"a": 5.19, "b": 13.76, "c": 8.347, "beta": 103.51}, "sites": [["W", "2a", 0, 0, 0], ["P", "2e", 0.0508, 0.25, 0.4564], ["P", "4f", 0.1559, 0.0812, 0.66], ["P", "4f", 0.4954, 0.1432, 0.9838], ["O", "2e", 0.3403, 0.25, 0.4842], ["O", "2e", 0.4509, 0.25, 0.0382], ["O", "2e", 0.8547, 0.25, 0.2995], ["O", "4f", 0.002, 0.5348, 0.2159], ["O", "4f", 0.0322, 0.6615, 0.4248], ["O", "4f", 0.2124, 0.6207, 0.9797], ["O", "4f", 0.2821, 0.0116, 0.5737], ["O", "4f", 0.3387, 0.0765, 0.0696], ["O", "4f", 0.381, 0.1424, 0.7955]], "relaxed_in": "r²SCAN+U+rVV10 (U = 3 eV on W)", "starting_structure": "a calculated one from the Alexandria database"}, "ground_state": {"method": "r²SCAN+U+rVV10", "program": "our DFT code", "energy_above_hull_meV_per_atom": 100, "magnetic_order": "antiferromagnetic"}, "notes_on_the_results": {"notes": ["The basins leave out 5% of the cell, where the density is under 0.001 electrons per bohr³.", "The remaining notes are on the crystal's structure and ground state.", "The gap in r²SCAN+U+rVV10 may be too narrow, but a U on Mo or W can also open a gap in a crystal that is really a metal."]}, "run_times": {"this_property": ["Our DFT code, r²SCAN+U+rVV10 single point with Bader charges (84 atoms, 40 k-points, spin-polarised): 6.1 min on 16 vCPUs (AMD EPYC)."]}}